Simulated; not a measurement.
{"formula": "Na3Li3CoBr8", "space_group": "R-3m", "property": "magnetic ground state among collinear orders", "method": {"name": "r²SCAN+U+rVV10 (U = 2.3 eV on Co)", "program": "dft", "known_error": "On oxides and halides with a U in our tests, it told rightly whether a magnet has a net moment or is an antiferromagnet in 158 of 184, missed measured ordered moments by 0.3 μB on average, and gave an order to 10 of 11 that really have none. Its competing phases and elements may have used any of our builds. Put on one zero, their energies agreed within 0.13 meV per atom in nine of ten, but about one magnetic run in fifty ended in another state."}, "notes": ["The moments are spins alone, and a site's is that within a sphere whose radius is about 0.4 of its atom's shortest bond.", "A label such as Br2 counts that element's sites, in the structure's order.", "In our tests on five chlorides and bromides, the gap in r²SCAN with a U was up to 1.5 eV too narrow."], "caution": "Some of these results are doubtful; see the notes after them.", "structure": {"cell": {"a": 7.865, "c": 19.96}, "sites": [["Na", "9d", 0.5, 0, 0.5], ["Li", "9e", 0.5, 0, 0], ["Co", "3a", 0, 0, 0], ["Br", "6c", 0, 0, 0.2563], ["Br", "18h", 0.161, 0.839, 0.0735]], "relaxed_in": "r²SCAN+U+rVV10 (U = 2.3 eV on Co)", "starting_structure": "a calculated one from the Alexandria database"}, "values": {"magnetic_order": "antiferromagnetic", "kind_of_order_is_decided_in_this_method": true, "net_moment_μB_per_formula_unit": 0.0, "site_moments_μB": {"Co": [2.69, -2.69], "Br2": [0.03, -0.03]}, "list_of_orders": [{"order": "the ground state's order (spins opposed in 2/3 of the Co–Co pairs at 7.86 Å and 2/3 at 8.06 Å)", "energy_meV_per_magnetic_atom": -1.5}, {"order": "spins opposed in 2/3 of the Co–Co pairs at 7.86 Å and 1/3 at 8.06 Å", "energy_meV_per_magnetic_atom": -1.3}, {"order": "spins opposed in none of the Co–Co pairs at 7.86 Å and all at 8.06 Å", "energy_meV_per_magnetic_atom": -0.7}, {"order": "parallel spins", "energy_meV_per_magnetic_atom": 0}]}, "ground_state": {"method": "r²SCAN+U+rVV10", "program": "dft", "energy_above_hull_meV_per_atom": 14}, "notes_on_the_results": {"notes": ["By their coarse meshes of k-points, the list's energies can be several meV off.", "Spins are opposed in 2/3 of the Co–Co pairs at 7.86 Å and in 2/3 at 8.06 Å. The spins form alternating (012) layers, 5.6 Å apart. With its spins parallel, the net moment is 3.00 μB per formula unit, which counts the spin outside the spheres too. The spins lie 7.9 Å or more apart and hardly couple, so they would be paramagnetic at all but the lowest temperatures.", "This is the lowest state found from five collinear starts. The list's distances and energies, per Co, are from rougher runs with fewer k-points, on the structure relaxed from parallel spins. With the full k-points, and relaxed only where that promised a gain, this state lies 1.5 meV per Co below parallel spins. Relaxing this order promised next to no gain, so its structure is the one to which the parallel start relaxed. The list leaves out the state without moments, which lies at +2452.", "The electrons with a U may settle in several states, and this is the lowest that a search found in this cell."]}}